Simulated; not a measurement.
{"film": "amorphous InGaZnO₄ (cooled at 3 K/ps)", "defect": "one added H", "method": "Plane-wave PAW DFT in VASP 6.6.1, with the potentials In_d, Ga_d_GW, Zn, O and H, at 450 eV, in a periodic amorphous cell of about 72 metal atoms, made self-consistent at the one k-point (¼, ¼, ¼). Each run begins with a rough one in PBEsol, which in a charged cell gives a BRMIX warning, as it starts from neutral atoms. Every run is a single point at a structure that r²SCAN relaxed in our DFT code, in a cell that a learned potential had quenched. A defect's structure is a minimum from a search about one site. It needn't be the lowest there, nor its charge the stable one. The cell has one defect for about 100 O, and a uniform background cancels any charge. Its O are matched to the perfect film's by the least movement, which also names any vacant site, and a distance from the defect is from the nearest of that site and its H. r²SCAN and LAK are meta-GGAs, and HSE06 is a screened hybrid. A quadrupole coupling, as NMR sees it, is C_Q = eQV_zz/h, where V_zz is the largest principal value in size of the electric field gradient at the nucleus, with the atoms at rest and no spin. η is that tensor's asymmetry, from 0 to 1, and near 1 the sign of C_Q means little. Q is 2.85783 for ²H, −25.58 for ¹⁷O, 772 for ¹¹⁵In, 107 for ⁷¹Ga and 122 for ⁶⁷Zn, in mb (Pyykkö, Mol. Phys. 116, 1328, 2018), the last good to 8%. The cores are frozen, so their polarisation is left out. The atoms described are any H, any hydroxyl's O, the nearest metal to any H on metal and, where electrons are trapped, the nearby metal or pair of metals whose spheres gain most s electrons in r²SCAN. Beside an H, those must also match the metals that hold the electrons in our DFT code. If that leaves no O or no metal, the most changed one is added, which is that within 4 Å whose 1s level the defect moves most, up or down. In, Ga and Zn count as bonded to O within 2.65, 2.35 and 2.5 Å, and to H within 2.45, 2.2 and 2.25, and H to O within 1.3.", "film's_making": "The film is modelled by 8 cubic, periodic and stoichiometric cells of 168 atoms, with no surface and no hydrogen of their own. A learned potential cooled each from a melt, at 3 K/ps from 1,900 to 700 K, at no pressure. r²SCAN relaxed the cells to zero pressure, though a cube keeps a shear stress of about 1 GPa, and aged them: it put a vacancy (neutral, and +2) or a proton at each O, or a hydride beside each metal atom, relaxed, undid that and relaxed again, and kept any form that was over 0.04 eV lower with no O–O or metal–metal bond. A wider search can still find lower ones. A sputtered or ALD film isn't made so, and its structure may differ.", "known_errors": "Against PySCF's r²SCAN with all electrons in 11 small molecules, the gradients at In, Ga and Zn were on average 10 to 12% too small with the usual potentials, and 2 to 4% with semicore ones, which free the next s and p shells. With either they were about 4% too small at O, and 3% too large at H. In four cells of amorphous InGaZnO₄, semicore potentials raised In's by 10%, Ga's by 9% and Zn's by 4%. No value here is corrected for that. In five defects' cells with the usual potentials, a cutoff of 600 eV or four k-points moved an element's in r²SCAN by under 1% on average. No larger cell was tried, and no second code has repeated a film.", "lab_check": "Against seven measured couplings of Zn, Ga and O in crystalline oxides and hydroxides, r²SCAN's median miss was 20%, which misses our bar of 15%, LAK's 20% and HSE06's 18%. r²SCAN's were 20 to 26% too small at three Ga, 43% at the one Zn, and up to 17% too large at three O. With semicore potentials, which we tried afterwards, its median miss was 18%. We found none at In or H, or in a film.", "series": "Quadrupole couplings: added H atoms in amorphous InGaZnO₄ (cooled at 3 K/ps)", "cell": {"name": "cell 4, site 98", "atoms_with_no_defect": "In24 Ga24 Zn24 O96", "side_Å": 12.76, "film's_density_g/cm³": 5.88}, "charge": "−1", "hydrogen_is": "H on metal", "atoms_within_4_Å_of_the_defect_or_described_below,_by_their_numbers_in_this_cell,_xyz_in_Å": "H 168: 0.00 0.00 0.00; Ga 36: 0.63 1.17 0.96; Zn 53: -0.02 -1.63 0.86; O 98: 1.46 -1.93 -0.37; O 163: 0.69 2.32 -0.53; O 132: 0.77 -0.43 2.36; Zn 54: -0.62 1.54 -1.91; O 83: -1.98 -1.49 0.63; O 95: 0.86 0.34 -2.45; Ga 31: 0.89 -1.46 -2.01; O 112: -1.00 1.74 1.75; Zn 71: -2.22 0.19 1.45; O 79: -2.01 0.11 -1.78; Ga 43: -2.06 -1.63 -1.22; O 162: 2.63 1.14 1.01; In 7: 2.42 1.52 -1.42; O 131: -0.60 -2.49 -1.93; O 122: -0.19 -3.21 2.06; O 152: -2.07 2.93 -1.42; O 94: 3.53 -0.22 -1.57; In 19: -2.01 3.33 0.62; In 5: 3.43 -1.97 -0.01", "about_this_form": ["This form came from a search for H on metal, which usually isn't the lowest at this charge: in r²SCAN a hydroxyl beside a metal–metal bond is often lower."], "nuclei": [{"nucleus": "²H of atom 168", "is": "an H on metal", "neighbours_(and_how_many_O_each_metal_has)": "Ga at 1.64 Å (4 O), Zn at 1.84 Å (4 O); nearest O at 2.45 and 2.48 Å", "C_Q_MHz": {"r²SCAN": 0.054, "LAK": 0.056, "HSE06": 0.055}, "η": {"r²SCAN": 0.51, "LAK": 0.51, "HSE06": 0.53}}, {"nucleus": "¹⁷O of atom 132", "is": "the most changed O within 4 Å", "neighbours_(and_how_many_O_each_metal_has)": "Zn at 2.08 Å (4 O), Ga at 2.13 Å (4 O), In at 2.16 Å (6 O), In at 2.17 Å (5 O)", "from_the_defect_Å": 2.52, "in_the_perfect_film": "Ga at 1.99 Å (5 O), Zn at 2.06 Å (4 O), In at 2.22 Å (6 O), In at 2.34 Å (5 O)", "moved_from_there_Å": 0.2, "in_the_perfect_film_in_r²SCAN": {"C_Q_MHz": 4.99, "η": 0.78}, "C_Q_MHz": {"r²SCAN": 4.09, "LAK": 3.79, "HSE06": 4.33}, "η": {"r²SCAN": 0.82, "LAK": 0.87, "HSE06": 0.78}}, {"nucleus": "⁷¹Ga of atom 36", "is": "the nearest metal to an H on metal", "neighbours": "O at 1.89, 1.90, 2.00 and 2.13 Å; H at 1.64 Å; nearest metal Zn at 2.87 Å", "from_the_defect_Å": 1.64, "in_the_perfect_film": "O at 1.83, 1.91, 1.99, 2.00 and 2.06 Å; nearest metal In at 3.01 Å", "moved_from_there_Å": 0.53, "in_the_perfect_film_in_r²SCAN": {"C_Q_MHz": 20.9, "η": 0.33}, "C_Q_MHz": {"r²SCAN": -9.3, "LAK": -9.2, "HSE06": -9.6}, "η": {"r²SCAN": 0.5, "LAK": 0.52, "HSE06": 0.53}}], "other_atoms_within_4_Å": {"columns": "the atom (and its neighbours), its distance from the defect in Å, C_Q in MHz in the perfect film in r²SCAN, the same here in r²SCAN, LAK and HSE06, and η here in r²SCAN", "rows": ["Zn 53 (4 O and 1 H, was 4 O) 1.84 -21.3 15.2 15.6 15.7 0.74", "O 98 (InGaZn) 2.45 5.48 5.63 5.27 5.81 0.15", "O 163 (InGaZn) 2.48 3.47 3.00 2.81 3.16 0.40", "Zn 54 (5 O) 2.53 13.7 17.1 17.6 17.3 0.52", "O 83 (GaZn2) 2.56 4.04 3.40 3.19 -3.45 0.96", "O 95 (InGa2Zn) 2.62 1.93 2.07 1.95 2.15 0.65", "Ga 31 (4 O) 2.64 27.4 23.5 23.5 24.3 0.78", "O 112 (In2GaZn) 2.66 1.18 -1.31 -1.28 -1.39 0.98", "Zn 71 (4 O) 2.66 -24.9 -27.2 -27.5 -28.2 0.46", "O 79 (InGaZn) 2.69 3.86 4.43 4.11 4.61 0.79", "Ga 43 (4 O) 2.89 -14.7 -12.5 -12.5 -12.9 0.74", "O 162 (In2Ga2) 3.04 -3.80 -4.50 -4.36 -4.58 0.94", "In 7 (6 O) 3.19 304 299 299 315 0.62", "O 131 (Ga2Zn) 3.21 5.79 5.69 5.37 5.84 0.22", "O 122 (InGaZn2) 3.82 3.34 3.06 2.98 3.10 0.13", "O 152 (In3Zn) 3.86 2.20 2.12 2.01 2.30 0.47", "O 94 (In3) 3.87 3.52 3.77 3.40 4.01 0.40", "In 19 (6 O) 3.94 -233 -261 -260 -275 0.72", "In 5 (6 O) 3.96 -358 -442 -440 -467 0.31"]}, "run_times": ["r²SCAN ground state, with core levels and field gradients, in VASP, 2 runs (168 to 169 atoms): 525 to 926 s each on 16 vCPUs (AMD EPYC).", "LAK ground state, with core levels and field gradients, in VASP (169 atoms): 1,102 s on 16 vCPUs (AMD EPYC).", "HSE06 ground state, with core levels and field gradients, in VASP (169 atoms): 2,819 s on 16 vCPUs (AMD EPYC)."]}